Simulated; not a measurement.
{"formula": "CsSmMnSe3", "space_group": "Cmcm", "property": "Raman spectrum", "method": {"name": "harmonic modes at Γ, from force constants by displacements in r²SCAN+rVV10, and Raman tensors by perturbation theory in PBEsol, with Placzek's formula for a powder's areas at 532 nm and 300 K, off resonance", "program": "Our DFT code, with our own scripts for the modes, their symmetries and their areas", "known_error": "In our tests on 11 magnets with a gap, ten of them with a U, half of 62 measured Raman lines were met within 1.2%, and nine in ten within 3.8%."}, "notes": ["Strongest means of largest area. Widths aren't calculated, and a narrow line may stand taller.", "At third order our DFT code takes a magnet only in a GGA without a U, whose gap is usually far too narrow, and the response may then be several times too large. So the lines' areas, the permittivity and any longitudinal frequency are unsettled, and nothing that rests on them counts as a value.", "Only a few kinds of bond are examined in naming a mode's motion, so it may also stretch others.", "The magnetic order has less symmetry than the atoms, and the modes are averaged over its domains, so any splitting that it causes is left out.", "Scattering by magnons is left out.", "Our tests of these vibrations against measurement had no crystal with a partly filled 4f shell in the core.", "The remaining notes are on the crystal's structure and ground state.", "Sm is calculated as trivalent, with its 4f electrons held in the core, so their moment and levels are left out. Its PAW file is pslibrary's, regenerated with an added f projector that was set by agreement with VASP.", "Sm's empty 4f level may really lie below the conduction band, and narrow the gap.", "Without a U, the gap in r²SCAN+rVV10 of a compound with moments on an open d shell can be several times too narrow.", "r²SCAN+rVV10 can choose the wrong magnetic order, or give one to a crystal that really has none."], "caution": "Some of these results are doubtful; see the notes after them.", "values": {"lines_allowed_by_symmetry": 15, "strongest_line_cm-1": null, "strongest_line_percent_of_area": null, "strongest_line_efficiency_1e-9_per_cm_per_sr": null, "total_efficiency_1e-9_per_cm_per_sr": null, "lines": [{"frequency_cm-1": 47, "symmetry": "B1g", "area_percent_of_strongest": null, "kinetic_energy_and_motion": "Cs 90%"}, {"frequency_cm-1": 47, "symmetry": "B3g", "area_percent_of_strongest": null, "kinetic_energy_and_motion": "Cs 98%"}, {"frequency_cm-1": 48, "symmetry": "Ag", "area_percent_of_strongest": null, "kinetic_energy_and_motion": "Cs 49%, Se 32%, Mn 19%"}, {"frequency_cm-1": 81, "symmetry": "Ag", "area_percent_of_strongest": null, "kinetic_energy_and_motion": "Cs 50%, Se 34%, Mn 16%"}, {"frequency_cm-1": 82, "symmetry": "B1g", "area_percent_of_strongest": null, "kinetic_energy_and_motion": "Se 53%, Mn 38%"}, {"frequency_cm-1": 84, "symmetry": "B3g", "area_percent_of_strongest": null, "kinetic_energy_and_motion": "Se 71%, Mn 28%"}, {"frequency_cm-1": 124, "symmetry": "B2g", "area_percent_of_strongest": null, "kinetic_energy_and_motion": "Se 100%"}, {"frequency_cm-1": 126, "symmetry": "B1g", "area_percent_of_strongest": null, "kinetic_energy_and_motion": "Se 98%"}, {"frequency_cm-1": 142, "symmetry": "B3g", "area_percent_of_strongest": null, "kinetic_energy_and_motion": "Se 98%"}, {"frequency_cm-1": 147, "symmetry": "Ag", "area_percent_of_strongest": null, "kinetic_energy_and_motion": "Se 99%"}, {"frequency_cm-1": 159, "symmetry": "Ag", "area_percent_of_strongest": null, "kinetic_energy_and_motion": "Se 93%"}, {"frequency_cm-1": 179, "symmetry": "B3g", "area_percent_of_strongest": null, "kinetic_energy_and_motion": "Se 100%"}, {"frequency_cm-1": 192, "symmetry": "B1g", "area_percent_of_strongest": null, "kinetic_energy_and_motion": "Mn 58%, Se 42%; stretches Mn–Se"}, {"frequency_cm-1": 212, "symmetry": "Ag", "area_percent_of_strongest": null, "kinetic_energy_and_motion": "Mn 59%, Se 41%; stretches Mn–Se"}, {"frequency_cm-1": 255, "symmetry": "B3g", "area_percent_of_strongest": null, "kinetic_energy_and_motion": "Mn 70%, Se 30%; stretches Mn–Se"}], "optical_modes_by_where_symmetry_allows_them": {"Raman": "5Ag + 4B1g + B2g + 5B3g", "infrared": "6B1u + 6B2u + 4B3u", "neither Raman nor infrared": "2Au"}, "mean_electronic_permittivity_in_PBEsol": null}, "structure": {"cell": {"a": 4.231, "b": 15.733, "c": 11.189}, "sites": [["Cs", "4c", 0, 0.2606, 0.25], ["Sm", "4a", 0, 0, 0], ["Mn", "4c", 0, 0.5403, 0.25], ["Se", "4c", 0, 0.947, 0.25], ["Se", "8f", 0, 0.3786, 0.5593]], "relaxed_in": "r²SCAN+rVV10", "starting_structure": "a measured one from the Crystallography Open Database"}, "ground_state": {"method": "r²SCAN+rVV10", "program": "our DFT code", "energy_above_hull_meV_per_atom": 0, "magnetic_order_without_4f_moments": "antiferromagnetic"}, "notes_on_the_results": {"notes": ["Its lines under 50 cm⁻¹ aren't counted among the strongest, in the shares or in the efficiencies. They lie close to the laser's own line, and their areas go nearly as the inverse square of an unsure frequency. As calculated, and in percent of the strongest line above 50 cm⁻¹, those areas are 5 at 47, 2 at 47 and 31 at 48 cm⁻¹.", "By the unsettled areas, the line of largest area above 50 cm⁻¹, at 147 cm⁻¹ and of symmetry Ag, has an efficiency of 716 × 10⁻⁹ per cm and steradian, and 40% of the area of all the lines above 50 cm⁻¹. Together, they have 1797 × 10⁻⁹ per cm and steradian.", "The line at 159 cm⁻¹ is 67% as strong as the strongest, so the calculation's error could make them change places.", "In the vibration at 147 cm⁻¹, with the largest move of an atom taken as 0.1 Å, the first-order changes of length include +0.03 to +0.04 Å for Mn–Se (2.49 to 2.57 Å long, and changing most at 2.49), −0.06 to +0.01 Å for Sm–Se (2.92 to 2.93 Å long) and −0.05 to +0.09 Å for Cs–Se (3.62 to 3.93 Å long, and changing most at 3.72).", "For the three strongest lines above 50 cm⁻¹ by the unsettled areas, the sites with at least 15% of the kinetic energy are: Se2 (88%) in the Ag line at 147 cm⁻¹; Se1 (49%) and Se2 (45%) in the Ag line at 159 cm⁻¹; Se2 (100%) in the B2g line at 124 cm⁻¹. An element's sites are numbered in the structure's order.", "With a least direct gap of only 1.36 eV in PBEsol, the Raman strengths are rough, and in our test a gap of 1.2 eV gave ZnO the wrong strongest line. They grow fast as a gap narrows, so any error in the gap shows in them, and a laser of 2.33 eV that is near the real gap, or above it, gives other strengths, by resonance.", "A separate calculation of its harmonic spectrum, by frozen waves, found no imaginary mode at its own wavevectors."]}, "run_times": {"this_property": ["Our DFT code, r²SCAN+rVV10 finite-difference Γ-point phonons with their ground state (24 atoms, 24 k-points, spin-polarised): 67 min on 16 vCPUs (AMD EPYC).", "Our DFT code, PBEsol single point (24 atoms, 12 k-points, spin-polarised): 30 s on 4 vCPUs (Intel Xeon).", "Our DFT code, PBEsol single point (24 atoms, 60 k-points, spin-polarised): 20 s on 16 vCPUs (AMD EPYC).", "Our DFT code, PBEsol DFPT Raman tensors and χ⁽²⁾ with their ground state (24 atoms, 18 k-points, 144-point k-mesh for the field's response in a reduced basis, spin-polarised): 97 min on 32 vCPUs (Intel Xeon).", "Our DFT code, PBEsol single point with band energies, 4 runs (24 atoms, 60 k-points, spin-polarised): from 50 s (bands at 15 k-points) to 89 s (bands at 51 k-points) on 16 vCPUs (Intel Xeon), summing to 4.2 min.", "Together these used 71 vCPU-hours."]}}